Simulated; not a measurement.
{"formula": "RbLiCd2Cl6", "space_group": "C2/c", "property": "orbital make-up of the electronic states", "method": {"name": "r²SCAN+rVV10, with Löwdin's projections of the states", "program": "our DFT code", "known_error": "In our tests on 61 crystals, our DFT code and VASP agreed within 0.05 eV on a centre and 1 point on a share nine times in ten, but another choice of orbitals often changes a share by 10 to 60% of itself, and typically moves a centre by 0.1 eV, or by 0.3 for an early metal's d and 0.7 for a metal's p."}, "notes": ["Our DFT code projects the states on free atoms' orbitals, made orthogonal by Löwdin's method, and our own script averages over energy, so counts and shares are approximate.", "A shell's centre is the mean energy of the middle 80% of its filled states, over all its element's atoms, and its marks are the means around their 10% and 90% points. Its count includes its share of the bonds, so a formally empty shell has one too.", "In our tests against measurement (in arXiv:1505.05245 and arXiv:2007.11150), r²SCAN put the d states of Zn and Cd 1.6 to 3.2 eV too high.", "Energies are from the valence-band top, and states are counted down to −17 eV. A shell may have gaps between its marks, so its centre is a mean and needn't be a level. Weight in a distant band can pull a mark far out, and the centre too.", "The shares of the highest filled and the lowest empty state are means over any states that are degenerate with them. Those within 0.3 eV can differ, since a flatter band nearby can outweigh that state.", "These states are calculated without spin–orbit coupling, which would split Rb 4p.", "The remaining notes are on the crystal's structure and ground state.", "The gap of a halide in r²SCAN+rVV10 is typically 25 to 35% too narrow, by our tests."], "caution": "Some of these results are doubtful; see the notes after them.", "structure": {"cell": {"a": 13.571, "b": 11.993, "c": 7.719, "beta": 111.12}, "sites": [["Rb", "4e", 0, 0.1665, 0.25], ["Li", "4e", 0, 0.8289, 0.25], ["Cd", "8f", 0.1918, 0.4313, 0.1779], ["Cl", "8f", 0.1215, 0.2617, 0.0013], ["Cl", "8f", 0.1164, 0.0544, 0.659], ["Cl", "8f", 0.1292, 0.411, 0.4513]], "relaxed_in": "r²SCAN+rVV10", "starting_structure": "a calculated one from the Alexandria database"}, "values": {"filled_shells": {"Rb 4p": {"electrons_per_atom": 6.0, "centre_eV": -8.26, "lower_mark_eV": -8.3, "upper_mark_eV": -8.2}, "Cd 4d": {"electrons_per_atom": 10.0, "centre_eV": -6.64, "lower_mark_eV": -6.9, "upper_mark_eV": -6.0}, "Cl 3p": {"electrons_per_atom": 5.7, "centre_eV": -1.22, "lower_mark_eV": -2.8, "upper_mark_eV": -0.4}}, "shares_within_0.3_eV_of_the_valence_band_top_percent": {"Cl 3p": 97, "Cd 4d": 1, "the rest": 2}, "shares_within_0.3_eV_of_the_conduction_band_bottom_percent": {"Cl 3p": 15, "the rest": 85}, "shares_of_the_highest_filled_state_percent": {"Cl 3p": 98, "Cd 4d": 1, "the rest": 1}, "shares_of_the_lowest_empty_state_percent": {"Cl 3p": 12, "the rest": 88}}, "ground_state": {"method": "r²SCAN+rVV10", "program": "our DFT code", "energy_above_hull_meV_per_atom": 107, "magnetic_order": "none"}, "notes_on_the_results": {"notes": ["The highest energy at which Rb 4p holds most of the states is −8.21 eV, and the next band begins 1.30 eV above that.", "The rest of the states lies in shells that aren't named, such as most elements' outer s, or in no orbital, as between the atoms. At the conduction-band bottom it is so large that the named shells are a poor description. Most metals' empty p shells aren't projected on, so their neighbours' counts and shares take in part of that weight.", "The remaining notes are on the crystal's structure and ground state.", "The crystal's relaxation moved far from the starting structure."]}, "run_times": {"this_property": ["Our DFT code, r²SCAN+rVV10 single point with density of states (20 atoms, 36 k-points, 392-point k-mesh for the density of states): 67 s on 16 vCPUs (Intel Xeon)."]}}